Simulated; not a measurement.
{"title": "Selective deposition: H₂ [hydrogen] on what Ru(EtCp)(dmpd) [(2,4-dimethylpentadienyl)(ethylcyclopentadienyl)ruthenium] leaves on amorphous MoO₃ with 4.1 OH per nm² (a model of molybdenum's native oxide)", "notation": "A star marks what is bound to the surface. EtCp is ethylcyclopentadienyl and dmpd is 2,4-dimethylpentadienyl. Where an atom is called the face's, it may be the fragment's.", "series": [{"series": "Selective deposition: H₂ [hydrogen] on what Ru(EtCp)(dmpd) [(2,4-dimethylpentadienyl)(ethylcyclopentadienyl)ruthenium] leaves on each surface", "what_changes": "the surface"}, {"series": "Selective deposition: H₂ [hydrogen] on what each precursor leaves on amorphous MoO₃ with 4.1 OH per nm² (a model of molybdenum's native oxide)", "what_changes": "the precursor"}, {"series": "Selective deposition: each co-reactant on what Ru(EtCp)(dmpd) [(2,4-dimethylpentadienyl)(ethylcyclopentadienyl)ruthenium] leaves on amorphous MoO₃ with 4.1 OH per nm² (a model of molybdenum's native oxide)", "what_changes": "the co-reactant"}], "method": {"slab": "The slab is a free film of fixed area, which a learned potential quenched from the melt, gave three split water molecules on top, and annealed. r²SCAN+rVV10 then relaxed it, and found no lower form in three anneals of 2 ps from 600 K. Its lower part is held, and its back is bare. It carries the product of the fastest first reaction that was found, O–H* + Ru(EtCp)(dmpd) → O–Ru(EtCp)* + Hdmpd. For this record DFT relaxed all but the 43 held atoms of the slab's 121 (Mo₂₄RuC₇H₁₄O₇₅), in a periodic cell of 13.00 by 13.00 Å at 120° (1.46 nm²) that is 30 Å high.", "dft": "Plane-wave PAW DFT, with a cutoff of 540 eV (around which the plane waves fade out), the Γ point alone, Gaussian smearing of 0.01 eV and a dipole correction. Each gas is one molecule in a box, at the same cutoff. Structures were converged on r²SCAN+rVV10's own forces, to 0.03 eV/Å unless a doubt says otherwise, by our optimiser, in which a learned potential only chooses the next point. Each energy is then a single point with a search for lower electronic states, magnetic ones included. The values in HSE06-D3(BJ), optB88-vdW and rev-vdW-DF2 are such single points on r²SCAN+rVV10's structures, and not those methods' own minima or saddles. ωB97M-V was run only where r²SCAN+rVV10 gives the slab a gap of over 1.2 eV in all the states concerned.", "search_for_poses": "The bound state is the lowest unreacted one that the searches for reactions met, so only places near the reacting sites were tried.", "search_for_reactions": "The sorts of reaction were chosen by rule, from the molecule's groups and the face's sites. Each was searched with the potential PET-MAD (PET-MAD-S 1.6, learned from r²SCAN without spin), with D3(BJ) added, from many docked starts at a few sites of each kind, by climbing from half-made bonds and by driving them. A second search with a learned potential proposed further paths. DFT followed the likeliest paths of the likeliest sorts, going by their tops and by how firmly their products are held. A product is its own path's, where one was joined, and a lower one may lie at another site. No barrier was searched for between the gas, the bound state and a path's own start. A lower path, or another reaction altogether, may exist.", "states": "All of these are r²SCAN+rVV10's, unless a key names another method. An atom's number is its place in the cell, and a bonded neighbour is any atom within about 1.3 times the sum of the covalent radii, which at a saddle can be a mere contact. Energies count from the surface before the step, with any arriving gas far away. An imaginary wavenumber is from DFT's curvature along a direction that the optimiser's model gave, so its size is a lower limit. Atoms' moments are Hirshfeld's. A slab's gap and edges are those of the whole thin slab at its k-points, surface states and underside included, so they aren't the material's own. Where a molecule has no bound empty level, its LUMO is a state of its box. The dipole is the whole cell's, and is positive where its positive end is on top. Positions are those of the molecule and the atoms that hold it, with the vacuum along +z."}, "known_errors": ["This method's transition states missed our check against measurements: r²SCAN+rVV10 put 18 of 19, mostly of small molecules on silicon and metals, lower against the gas than experiments do, and was off by 0.38 eV on average (76% of their mean size, or 3.7 decades in a rate at 250 °C), and rev-vdW-DF2 by 0.30 eV (59%). A second check judged r²SCAN+rVV10's mean errors by pass marks that we fixed beforehand. Its measurements are mostly of small molecules, and its desorptions mostly of weakly bound ones, near 200 K. The 55 free-energy barriers to desorption from metals were 22% off, mostly too high, which passes, but is no better than guessing one value for all (rev-vdW-DF2 was 30% off, mostly too low, and misses). Without Au and Ag r²SCAN+rVV10's error is 32%, which would miss. The 31 on bare oxides and graphite were 18% off, which passes (rev-vdW-DF2 was 29% off, and misses). The 20 prefactors of desorption were 1.5 decades off, mostly too high, which only just passes, but is no better than guessing one value for all. The 16 free-energy barriers to a first reaction on metals were 26% off, mostly too low, which misses (rev-vdW-DF2 was 26% off, mostly too low, and misses). The 14 free-energy barriers to a layer's decomposition on metals were 51% off, mostly too high, which misses, and is no better than guessing one value for all (rev-vdW-DF2 was 50% off, and misses). The worst was four times too high, in a perfect layer that left its fragments no free site, and 3 more layers gave no value. The 10 chances that a precursor reacts at a collision were 4.2 decades off, too high in 8, which misses, and is no better than guessing one value for all (rev-vdW-DF2 was 4.0 decades off, too high in 8, and misses). About half of those references are our estimates from the dose that saturates a face, whereas the calculation is for its best site. The 12 chances that H₂ or CH₄ reacts at a collision with a metal were 1.6 decades off, too high in 12, which passes (rev-vdW-DF2 was 1.0 decades off, too high in 10, and passes). The 43 full layers' densities were 27% off, which misses. On metals the outcome was right for 42 of 43 molecules that react on heating, and 18 of 27 that leave whole, which misses. Another 5 of its slowest cases hadn't ended. No rate was checked for a precursor of Mo, Ru or Hf, on a native oxide, or for any precursor on a layer.", "In r²SCAN+rVV10, 39 bound states moved by 0.02 eV on average (1% of the binding), and by 0.2 eV at most. The tops of 34 fastest reactions moved by 0.11 eV (11% of the barrier): four were lower by 0.1 to 0.5 eV, and three were higher, the worst by 0.8 and 1.2 eV. Once a slower reaction's top fell by 0.5 eV, which made it the fastest. Both searches share their potentials and their rules for sites, so they can miss the same path.", "Outside the rates, energies are electronic ones, extrapolated to no smearing, with no zero-point, thermal or entropy terms and no spin–orbit coupling. They hold for this slab and coverage, and the slab's size wasn't varied for this case.", "The face is one ideal slab, without steps, defects or impurities other than any that its description names, and it carries one such molecule in each cell.", "These are calculated steps on ideal slabs, and no forecast of whether or where a film grows, even where the methods agree. A rule that we built on such steps called 22 of 50 published cases of selective deposition rightly (44%), where always saying “no selectivity” gets 25."], "doubts": ["This is one patch of 1.5 nm² of one glass, whose sites differ from each other and from other patches'. It has a hollow about 5 Å deep. All of its Mo is Mo(VI), where a real native oxide has lower oxides and the metal beneath it, which can take or give electrons.", "Some of these results are doubtful; see the notes after them."], "binding": {"value": {"quantity": "adsorption energy, which is negative where it binds. With its sign turned it's the barrier to desorption, if none lies in the way of adsorption", "eV": {"r²SCAN+rVV10": -0.08, "HSE06-D3(BJ)": -0.12, "optB88-vdW": -0.14, "rev-vdW-DF2": -0.1}, "agreement": "The slab's 4 methods with dispersion agree on the sign, and span 0.06 eV, about a value near zero."}, "held_by": "no bond or hydrogen bond, going by distances", "shortest_distances_Å": {"its H to the face's O": 2.83}, "states": {"the surface alone": {"bonded_neighbours_Å": {"O43": "Mo77 1.76, Ru105 2.06", "O74": "Mo29 1.69"}, "bader_charges_e": {"O43": -0.95, "O74": -0.78}, "moments_muB": {"cell": 0.0, "Ru105": 0.78, "Mo45": -0.67}, "gap_eV": {"r²SCAN+rVV10": 0.57, "HSE06-D3(BJ)": 1.79}, "band_edges_from_the_vacuum_eV": {"r²SCAN+rVV10": {"highest_filled": -5.15, "lowest_empty": -4.58}, "HSE06-D3(BJ)": {"highest_filled": -5.88, "lowest_empty": -4.09}}, "dipole_e_Å": 1.44}, "the free molecule": {"bonded_neighbours_Å": {"H122": "H123 0.74"}, "bader_charges_e": {"H122": 0.0}, "homo_lumo_gap_eV": {"r²SCAN+rVV10": 10.91, "HSE06-D3(BJ)": 11.49}}, "the bound molecule": {"bonded_neighbours_Å": {"O43": "Mo77 1.76, Ru105 2.06", "O74": "Mo29 1.69", "H122": "H123 0.74"}, "bader_charges_e": {"O43": -0.95, "O74": -0.78, "H122": 0.01, "sum over the atoms from the gas": 0.01}, "moments_muB": {"cell": 0.0, "Ru105": 0.78, "Mo45": -0.67}, "gap_eV": {"r²SCAN+rVV10": 0.58, "HSE06-D3(BJ)": 1.8}, "dipole_e_Å": 1.43}}, "vibrations": {"method": "r²SCAN+rVV10, harmonic, with imaginary wavenumbers written as negative", "moving_atoms": "H2", "zero_point_energy_less_the_reactants_eV": 0.05, "wavenumbers_per_cm": [4386, 252, 193, 169, 151, 52]}, "positions_Å": "Mo29 1.97 7.04 13.21; O43 -0.12 2.75 15.90; O74 1.40 5.57 13.80; Mo77 -0.49 2.17 14.28; Ru105 -0.97 2.37 17.74; H122 1.93 4.65 16.43; H123 2.64 4.67 16.63"}, "notes_on_the_binding": ["HSE06-D3(BJ)'s values are less sure, since the program warned of the surface alone and the bound molecule (dispersion reference change)."], "reactions": [{"sort": "scission of its H–H bond across the fragment's bond to the face", "equation": "Ru(EtCp)* + H₂ → RuH(EtCp)* + H*, with that H on an atom that held the fragment", "outcome": "DFT joined no sound path from the reactants to the product. Nor did it find a saddle near the proposed top.", "doubts": ["Some of these results are doubtful; see the notes after them."], "values": [{"quantity": "barrier, from the bound molecule to the constrained top", "eV": {"r²SCAN+rVV10": 0.71, "HSE06-D3(BJ)": 0.67, "optB88-vdW": 0.7, "rev-vdW-DF2": 0.6}, "agreement": "The slab's 4 methods with dispersion span 0.11 eV, or 15% of r²SCAN+rVV10's value."}, {"quantity": "energy of the constrained top, from the reactants apart", "eV": {"r²SCAN+rVV10": 0.63, "HSE06-D3(BJ)": 0.55, "optB88-vdW": 0.56, "rev-vdW-DF2": 0.5}, "agreement": "The slab's 4 methods with dispersion agree on the sign, and span 0.13 eV, or 21% of r²SCAN+rVV10's value."}, {"quantity": "reaction energy with all the products on the surface, from the reactants apart", "eV": {"r²SCAN+rVV10": -0.4, "HSE06-D3(BJ)": -0.72, "optB88-vdW": -0.18, "rev-vdW-DF2": -0.23}, "agreement": "The slab's 4 methods with dispersion agree on the sign, and span 0.54 eV, or 135% of r²SCAN+rVV10's value."}], "notes": ["HSE06-D3(BJ)'s values are less sure, since the program warned of the surface before the step, the adsorbed complex, the surface after the step and the constrained top (dispersion reference change)."], "states": [{"state": "the constrained top", "lengths_Å": {"H123–O43": 1.34, "Ru105–H122": 1.76, "H122–H123": 0.94, "Ru105–O43": 3.21}, "bonded_neighbours_Å": {"O43": "Mo77 1.74", "Ru105": "H122 1.76, O97 2.00, O23 2.05, C112 2.14, C111 2.16, C106 2.17, C110 2.17, C107 2.20", "H122": "H123 0.94, Ru105 1.76", "H123": "H122 0.94"}, "bader_charges_e": {"O43": -0.91, "Ru105": 1.13, "H122": -0.2, "H123": 0.36}, "moments_muB": {"cell": 0.0, "Mo45": -0.66, "Ru105": 0.61}, "gap_eV": {"r²SCAN+rVV10": 0.55, "HSE06-D3(BJ)": 1.64}, "dipole_e_Å": 1.63}, {"state": "the surface after the step", "is": "a minimum", "energy_eV": -0.4, "lengths_Å": {"H123–O97": 0.97, "Ru105–H122": 1.56, "H122–H123": 2.41, "Ru105–O97": 2.11}, "bonded_neighbours_Å": {"O97": "H123 0.97, Mo73 1.99, Ru105 2.11", "Ru105": "H122 1.56, O23 2.06, O97 2.11, O43 2.15, C110 2.14, C111 2.16, C107 2.18, C112 2.19, C106 2.22", "H122": "Ru105 1.56", "H123": "O97 0.97"}, "bader_charges_e": {"O97": -1.14, "Ru105": 1.16, "H122": -0.03, "H123": 0.62, "sum over the atoms from the gas": 0.59}, "moments_muB": {"cell": -2.0, "Mo73": -0.79, "Mo45": -0.68}, "gap_eV": {"r²SCAN+rVV10": 0.69, "HSE06-D3(BJ)": 1.82}, "band_edges_from_the_vacuum_eV": {"r²SCAN+rVV10": {"highest_filled": -4.81, "lowest_empty": -4.12}, "HSE06-D3(BJ)": {"highest_filled": -5.68, "lowest_empty": -3.86}}, "dipole_e_Å": 1.6}], "positions_Å": {"the constrained top": "O43 0.14 3.00 15.58; Mo77 -0.46 2.20 14.16; Ru105 -1.38 2.17 18.29; H122 -0.42 3.52 17.70; H123 -0.23 3.13 16.86", "the surface after the step": "O43 -0.24 2.78 15.90; Mo77 -0.51 2.14 14.30; O97 -1.83 0.76 17.26; Ru105 -1.01 2.58 17.90; H122 -2.07 2.21 18.98; H123 -2.74 1.00 17.01"}, "notes_on_the_results": {"doubts": ["Its top is no saddle, but a structure on the way that stands in for one, so it's rough."]}}, {"sort": "transfer of its hydrogen to the fragment's EtCp", "equation": "Ru(EtCp)* + H₂ → RuH* + EtCpH", "outcome": "DFT joined no sound path from the reactants to the product. Nor did it find a saddle near the proposed top.", "doubts": ["Some of these results are doubtful; see the notes after them."], "values": [{"quantity": "barrier, from the bound molecule to the constrained top", "eV": {"r²SCAN+rVV10": 1.03, "HSE06-D3(BJ)": 1.05, "optB88-vdW": 1.07, "rev-vdW-DF2": 0.93}, "agreement": "The slab's 4 methods with dispersion span 0.14 eV, or 14% of r²SCAN+rVV10's value."}, {"quantity": "energy of the constrained top, from the reactants apart", "eV": {"r²SCAN+rVV10": 0.95, "HSE06-D3(BJ)": 0.92, "optB88-vdW": 0.93, "rev-vdW-DF2": 0.83}, "agreement": "The slab's 4 methods with dispersion agree on the sign, and span 0.12 eV, or 13% of r²SCAN+rVV10's value."}, {"quantity": "reaction energy with the by-product in the gas, from the reactants apart", "eV": {"r²SCAN+rVV10": 2.51, "HSE06-D3(BJ)": 2.73, "optB88-vdW": 2.35, "rev-vdW-DF2": 2.24}, "agreement": "The slab's 4 methods with dispersion agree on the sign, and span 0.49 eV, or 20% of r²SCAN+rVV10's value."}], "notes": ["HSE06-D3(BJ)'s values are less sure, since the program warned of the surface before the step, the surface after the step and the constrained top (dispersion reference change)."], "states": [{"state": "the constrained top", "lengths_Å": {"H123–C110": 1.41, "Ru105–H122": 1.54, "H122–H123": 1.66, "Ru105–C106": 2.25, "Ru105–C107": 2.2, "Ru105–C110": 2.15, "Ru105–C111": 2.21, "Ru105–C112": 2.32}, "bonded_neighbours_Å": {"Ru105": "H122 1.54, H123 1.65, O97 1.96, O23 2.01, C110 2.15, C107 2.20, C111 2.21, C106 2.25, C112 2.32", "C106": "H113 1.08, C107 1.42, C112 1.43, Ru105 2.25", "C107": "C106 1.42, C110 1.48, C108 1.49, Ru105 2.20", "C110": "H119 1.09, C111 1.46, C107 1.48, Ru105 2.15", "C111": "H120 1.08, C112 1.41, C110 1.46, Ru105 2.21", "C112": "H121 1.08, C111 1.41, C106 1.43, Ru105 2.32", "H122": "Ru105 1.54", "H123": "Ru105 1.65"}, "bader_charges_e": {"Ru105": 1.15, "C106": -0.08, "C107": -0.09, "C110": -0.11, "C111": -0.09, "C112": -0.04, "H122": -0.06, "H123": 0.06}, "moments_muB": {"cell": 0.0, "Mo45": -0.66, "Ru105": 0.59, "C112": 0.12}, "gap_eV": {"r²SCAN+rVV10": 0.35, "HSE06-D3(BJ)": 1.44}, "dipole_e_Å": 1.98}, {"state": "the surface after the step", "is": "a minimum", "lengths_Å": {"Ru105–H122": 1.57}, "bonded_neighbours_Å": {"Ru105": "H122 1.57, O23 1.96, O97 1.98, O43 2.01, O7 2.14, O62 2.25", "H122": "Ru105 1.57"}, "bader_charges_e": {"Ru105": 1.33, "H122": -0.09}, "moments_muB": {"cell": 0.0, "Ru105": 0.78, "Mo45": -0.67}, "gap_eV": {"r²SCAN+rVV10": 0.73, "HSE06-D3(BJ)": 1.75}, "band_edges_from_the_vacuum_eV": {"r²SCAN+rVV10": {"highest_filled": -6.57, "lowest_empty": -5.84}, "HSE06-D3(BJ)": {"highest_filled": -7.29, "lowest_empty": -5.54}}, "dipole_e_Å": 0.26, "other_bonds_since_the_reactants": "O7–Ru105 and O62–Ru105 formed"}], "notes_on_the_results": {"doubts": ["Its top is no saddle, but a structure on the way that stands in for one, so it's rough."]}}], "rates": {"about": "Rates are by transition-state theory, from each named method's energies on r²SCAN+rVV10's structures, with a value for each temperature. The spread is the range of the methods' logarithms. rev-vdW-DF2 and optB88-vdW are close kin, so their agreement shows little. Gases are ideal, with their translation, rigid rotation, symmetry number and spin. Calculated vibrations are r²SCAN+rVV10's harmonic ones, of the whole molecule and of the surface's light atoms that it engages. A small imaginary one counts as real, and any under 50 cm⁻¹ is raised to that. Estimated vibrations come from a rule of ours, which turns a gas's rigid motions into soft vibrations and is fitted to calculated ones, so their prefactors are only typical ones. On 919 calculated states, most of them outside that fit, it misses the free energy's thermal part by 12% on average (about 13-fold in a rate at 280 °C), and by far more with bulky ligands, so it's shifted to match a like calculated state where there is one. Where H₂ meets a precursor's fragment, the estimate for a top or an added product is instead the median of the like calculated ones, which misses those by 7% on average. Every site is taken to cover 0.2 nm², to match the calculated one, to ignore its neighbours and to trap each molecule that strikes it while it's empty. Desorption follows from that by detailed balance. “At once” marks a constant over kT/h, about 10¹³ s⁻¹, where this theory fails and no spread is given. A reaction's rate is how fast an unreacted site is converted for good, if that were its only reaction. A product can fall back until its by-product leaves, or until a further step uses it up, which is assumed to take a second. Only the time that a site spends unreacted is counted, so a rate can exceed that step's. The rate includes the wait for a molecule, so it can't exceed the collisions, and methods that all reach that limit may still differ on the barrier. Tunnelling, other conformers and a weakly bound molecule's free gliding are left out, so the spread isn't the whole error. These are single steps on an ideal face, and not rates of growth.", "celsius": [150, 250, 350, 450], "gas_pressure_Pa": 10, "log10_collisions_with_a_site_per_second": [5.3, 5.2, 5.2, 5.1], "the_whole_molecule": {"vibrations": "calculated", "entropy_of_adsorption_J_per_mol_K_at_250_C_and_1_bar": -67, "desorption": {"log10_prefactor_per_second_at_250_C": 12.5, "arrhenius_activation_energy_eV_at_250_C": {"rev-vdW-DF2": 0.01, "optB88-vdW": 0.05, "HSE06-D3(BJ)": 0.03}, "log10_rate_constant_per_second": {"r²SCAN+rVV10": [12.6, 12.6, 12.5, 12.5], "rev-vdW-DF2": [12.4, 12.4, 12.4, 12.4], "optB88-vdW": [11.9, 12.0, 12.1, 12.1], "HSE06-D3(BJ)": [12.1, 12.2, 12.2, 12.2], "spread": [0.7, 0.6, 0.4, 0.4]}}, "log10_share_of_sites_taken_if_it_did_not_react": {"r²SCAN+rVV10": [-7.3, -7.4, -7.4, -7.4], "rev-vdW-DF2": [-7.1, -7.2, -7.2, -7.2], "optB88-vdW": [-6.6, -6.8, -6.9, -7.0], "HSE06-D3(BJ)": [-6.8, -7.0, -7.0, -7.1], "spread": [0.7, 0.6, 0.5, 0.4]}}, "reactions": [{"equation": "Ru(EtCp)* + H₂ → RuH(EtCp)* + H*, with that H on an atom that held the fragment", "note": "A constrained structure stands in for its transition state, so its rate is rough. By r²SCAN+rVV10 at 150 °C its product mostly falls back, so its rate rests on the assumed further step, and would be higher if that is quicker.", "vibrations": "calculated and estimated", "over_its_transition_state_from_the_bound_molecule": {"log10_prefactor_per_second_at_250_C": 10.0, "arrhenius_activation_energy_eV_at_250_C": {"r²SCAN+rVV10": 0.68, "rev-vdW-DF2": 0.57, "optB88-vdW": 0.67, "HSE06-D3(BJ)": 0.65}, "log10_rate_constant_per_second": {"r²SCAN+rVV10": [1.9, 3.5, 4.5, 5.3], "rev-vdW-DF2": [3.2, 4.5, 5.4, 6.0], "optB88-vdW": [2.0, 3.5, 4.6, 5.3], "HSE06-D3(BJ)": [2.3, 3.8, 4.8, 5.5], "spread": [1.3, 1.0, 0.9, 0.7]}}, "log10_reverse_rate_constant_per_second": {"r²SCAN+rVV10": [2.3, 4.3, 5.7, 6.7], "rev-vdW-DF2": [5.9, 7.2, 8.1, 8.8], "optB88-vdW": [5.7, 7.0, 8.0, 8.7], "HSE06-D3(BJ)": [-0.6, 2.0, 3.7, 5.0], "spread": [6.5, 5.2, 4.4, 3.8]}, "log10_rate_of_first_reaching_its_product_per_site_per_second": {"r²SCAN+rVV10": [-5.4, -3.9, -2.9, -2.1], "rev-vdW-DF2": [-3.9, -2.6, -1.8, -1.2], "optB88-vdW": [-4.6, -3.3, -2.3, -1.6], "HSE06-D3(BJ)": [-4.5, -3.2, -2.2, -1.6], "spread": [1.5, 1.3, 1.1, 0.9]}, "log10_rate_per_site_per_second_if_it_were_the_only_reaction": {"r²SCAN+rVV10": [-7.7, -8.2, -8.5, -8.8], "rev-vdW-DF2": [-9.8, -9.9, -9.9, -10.0], "optB88-vdW": [-10.3, -10.3, -10.3, -10.3], "HSE06-D3(BJ)": [-4.6, -5.2, -6.0, -6.6], "spread": [5.7, 5.1, 4.3, 3.7]}}, {"equation": "Ru(EtCp)* + H₂ → RuH* + EtCpH", "note": "A constrained structure stands in for its transition state, so its rate is rough.", "vibrations": "calculated and estimated", "over_its_transition_state_from_the_bound_molecule": {"log10_prefactor_per_second_at_250_C": 10.0, "log10_rate_constant_per_second": {"r²SCAN+rVV10": [-1.9, 0.4, 1.9, 3.0], "rev-vdW-DF2": [-0.8, 1.3, 2.7, 3.7], "optB88-vdW": [-2.4, 0.0, 1.6, 2.8], "HSE06-D3(BJ)": [-2.1, 0.2, 1.8, 2.9], "spread": [1.6, 1.3, 1.1, 0.9]}}, "log10_rate_per_site_per_second_if_it_were_the_only_reaction": {"r²SCAN+rVV10": [-21.4, -15.9, -12.1, -9.4], "rev-vdW-DF2": [-18.2, -13.3, -9.9, -7.6], "optB88-vdW": [-19.6, -14.4, -10.9, -8.4], "HSE06-D3(BJ)": [-24.2, -18.1, -14.0, -11.0], "spread": [6.0, 4.8, 4.1, 3.4]}}]}, "notes_on_the_results": {"doubts": ["The fragment is taken as given, and may form too slowly, or last too briefly, to matter.", "D3's coefficients for Mo switch near these structures, by a step of about 0.17 eV for each such atom, so HSE06-D3(BJ)'s values are less sure."]}, "run_times": ["r²SCAN+rVV10 relaxation, with the learned potential PET-MAD choosing the steps, 9 runs (106 to 123 atoms): 412 to 5,327 s each on 16 vCPUs (Intel Xeon).", "r²SCAN+rVV10 single point, with a search for lower electronic states, 11 runs (106 to 123 atoms): 179 to 745 s each on 16 vCPUs (AMD EPYC, Intel Xeon).", "r²SCAN+rVV10 relaxation of a molecule in the DFT code, with the learned potential PET-MAD choosing the steps, 2 runs (2 to 17 atoms): 13 to 37 s each on 8 vCPUs (AMD EPYC).", "r²SCAN+rVV10 single point of a molecule in the DFT code, with a search for lower electronic states, 2 runs (2 to 17 atoms): 18 to 93 s each on 8 vCPUs (AMD EPYC, Intel Xeon).", "search for the step's paths with the learned potential PET-MAD and D3(BJ), 2 runs (123 atoms): 2,362 to 4,367 s each on 16 vCPUs (AMD EPYC).", "first guesses at the step's saddles with the learned potential PET-MAD and D3(BJ), 2 runs (123 atoms): 447 to 500 s each on 16 vCPUs (AMD EPYC).", "searches for saddles and their ends with a learned potential, and not DFT, 6 runs (123 atoms): 7 to 216 s each on one shared H100.", "turning groups about their bonds, with no energies, 2 runs: 3 s each on 4 vCPUs (AMD EPYC, Intel Xeon).", "checks of the proposed structures with the learned potential PET-MAD and D3(BJ), 2 runs (123 atoms): 311 to 403 s each on 8 vCPUs (AMD EPYC).", "r²SCAN+rVV10 search for saddles and their ends in the DFT code, with the learned potential PET-MAD choosing the steps, 2 runs (123 atoms): 12,350 to 26,644 s each on 32 vCPUs (AMD EPYC, Intel Xeon).", "search for the lowest product with the learned potential PET-MAD and D3(BJ), 2 runs (123 atoms): 359 to 459 s each on 16 vCPUs (AMD EPYC, Intel Xeon).", "r²SCAN+rVV10 search near a path's top in the DFT code, with the learned potential PET-MAD choosing the steps, 2 runs (123 atoms): 412 to 1,193 s each on 16 vCPUs (AMD EPYC, Intel Xeon).", "rev-vdW-DF2 single point, with a search for lower electronic states, 6 runs (106 to 123 atoms): 131 to 296 s each on 16 vCPUs (AMD EPYC, Intel Xeon).", "optB88-vdW single point, with a search for lower electronic states, 6 runs (106 to 123 atoms): 175 to 274 s each on 16 vCPUs (AMD EPYC, Intel Xeon).", "HSE06-D3(BJ) single point, with a search for lower electronic states, 6 runs (106 to 123 atoms): 386 to 1,835 s each on 16 vCPUs (AMD EPYC, Intel Xeon).", "anneals by molecular dynamics, and relaxations with a learned potential, and not DFT, 2 runs (106 to 123 atoms): 23 to 57 s each on one shared H100.", "rev-vdW-DF2 single point of a molecule in the DFT code, with a search for lower electronic states, 2 runs (2 to 17 atoms): 10 to 31 s each on 8 vCPUs (AMD EPYC).", "optB88-vdW single point of a molecule in the DFT code, with a search for lower electronic states, 2 runs (2 to 17 atoms): 10 to 30 s each on 8 vCPUs (AMD EPYC).", "HSE06-D3(BJ) single point of a molecule in the DFT code, with a search for lower electronic states, 2 runs (2 to 17 atoms): 9 to 43 s each on 8 vCPUs (AMD EPYC).", "r²SCAN+rVV10 force constants by finite differences in the DFT code, 3 runs (121 to 123 atoms): 559 to 2,858 s each on 16 vCPUs (Intel Xeon).", "r²SCAN+rVV10 force constants by finite differences in the DFT code (2 atoms): 25 s on 8 vCPUs (AMD EPYC)."]}